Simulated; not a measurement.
{"formula": "ZrPd", "space_group": "Cmcm", "property": "relaxed structure and ground state", "method": {"name": "revPBE", "program": "dft", "in_general": "The crystal is relaxed with density functional theory in a plane-wave PAW code, using revPBE, a GGA functional, with spin. DFT starts from a learned potential's guess (PET-MAD or PET-OMat) where that lies near the starting structure, and from the starting structure too where the guess goes far. A few collinear magnetic orders are tried wherever a moment survives, and the relaxation keeps the starting symmetry unless such an order lowers it. All this is at 0 K, for perfectly ordered crystals, without zero-point energy, spin–orbit coupling, a Hubbard U or long-range dispersion forces."}, "values": {"volume_Å3_per_atom": 19.55, "density_g_per_cm3": 8.39, "formation_energy_eV_per_atom": -0.648, "band_gap_eV": 0.0, "magnetic_order": "none"}, "structure": {"cell": {"a": 3.391, "b": 10.471, "c": 4.405}, "sites": [["Zr", "4c", 0, 0.1418, 0.25], ["Pd", "4c", 0, 0.4115, 0.25]], "relaxed_in": "revPBE", "starting_structure": "a calculated one from the Materials Project", "before_relaxation": {"space_group": "Cmcm", "cell": {"a": 3.377, "b": 10.417, "c": 4.333}, "sites": [["Zr", "4c", 0, 0.1408, 0.25], ["Pd", "4c", 0, 0.4108, 0.25]]}}, "notes_on_the_results": {"notes": ["Relaxed ZrPd: space group Cmcm, 4 atoms in the primitive cell, 19.55 Å³ per atom, 8.39 g/cm³", "Neighbours: Zr has 7 Pd (1 at 2.82, 4 at 2.83 and 2 at 2.95 Å) and 6 Zr (2 at 3.39 and 4 at 3.59 Å). Pd has 7 Zr (1 at 2.82, 4 at 2.83 and 2 at 2.95 Å) and 2 Pd at 2.88 Å.", "Formation energy: −0.648 eV per atom, from hcp Zr (space group P6_3/mmc) and fcc Pd (space group Fm-3m, ferromagnetic in revPBE, unlike the real metal).", "Magnetism: no moments. No lower state came from starting with parallel or opposed spins.", "Band gap (revPBE): none, so it is a metal. The density of states at the Fermi level, averaged over about 0.1 eV, is 0.71 per eV per atom."]}, "run_times": {"this_calculation": ["revPBE single point, 10 runs: from 5 s (4 atoms, 144 k-points, spin-polarised) to 10 s (8 atoms, 192 k-points, spin-polarised, light settings) on 4 vCPUs, summing to 78 s.", "revPBE relaxation (4 atoms, 480 k-points, 7 steps): 11 s on 4 vCPUs (AMD EPYC).", "revPBE relaxation (4 atoms, 3,000 k-points, 6 steps): 19 s on 16 vCPUs (AMD EPYC).", "revPBE single point with band energies (4 atoms, 576 k-points, bands at 446 k-points): 18 s on 4 vCPUs (Intel Xeon).", "Together these used 12 vCPU-minutes."]}}